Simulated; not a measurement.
{"formula": "NpP2S7", "space_group": "Fddd", "property": "relaxed structure and formation energy", "method": {"name": "r²SCAN+rVV10", "program": "dft", "known_error": "On compounds of Pa to Cm in our tests, with or without rVV10, it missed over 50 measured formation enthalpies by 0.07 to 0.08 eV per atom and 147 volumes by 2.2% on average."}, "notes": ["A learned potential took the relaxation's first steps, and DFT finished it. No distortion of lower symmetry was looked for, except any that an order of spins or orbitals brings, so the crystal may be unstable against one.", "The values with spin–orbit coupling rest on a further run, with no atom moved and the spins started along c. All the others leave it out. With Pa to Cm we haven't tested the coupling's effect on the formation energy against measurement, and it can differ much between functionals and between programs.", "The hull is built from a list of measured and predicted phases of these elements, in the same method. Most of those were relaxed by a learned potential and then loosely by DFT, which in a few left the potential's cell as it was.", "In our tests the cohesive energies of Th to Cm missed by up to 1 eV per atom.", "A label such as S1 counts that element's sites, in the structure's order.", "Our list of phases has no other structure of this formula, so none was compared.", "A partly filled 5f shell has several states in r²SCAN, and a calculation can end in one that is up to 0.1 eV per atom above the lowest, with another gap and another ranking of the magnetic orders.", "The moments on neptunium are the spins alone, without the orbital moment, which opposes the spin and is usually as large or larger. The real moments on neptunium, and their order, may be quite different, or they may vanish.", "Neptunium has no stable isotope, so this crystal is radioactive.", "With spin–orbit coupling a gap in r²SCAN+rVV10 is usually too narrow, so it needn't be nearer the real one than the gap without.", "r²SCAN+rVV10 can choose the wrong magnetic order, or give one to a crystal that really has none."], "caution": "Some of these results are doubtful; see the notes after them.", "structure": {"origin_choice": 2, "cell": {"a": 8.939, "b": 15.06, "c": 30.35}, "sites": [["Np", "16g", 0.125, 0.125, 0.0151], ["P", "32h", 0.1172, 0.3195, 0.0691], ["S", "16f", 0.125, 0.4035, 0.125], ["S", "32h", 0.0358, 0.2769, 0.4232], ["S", "32h", 0.0659, 0.0062, 0.9435], ["S", "32h", 0.0891, 0.3421, 0.73]], "relaxed_in": "r²SCAN+rVV10", "before_relaxation": {"source": "a guess, made by putting other elements into another crystal's structure, and relaxing or resizing it with learned potentials", "space_group": "Fddd", "origin_choice": 2, "cell": {"a": 9.308, "b": 15.562, "c": 30.816}, "sites": [["Np", "16g", 0.125, 0.125, 0.012], ["P", "32h", 0.1229, 0.3147, 0.0684], ["S", "16f", 0.125, 0.392, 0.125], ["S", "32h", 0.0295, 0.2753, 0.428], ["S", "32h", 0.0621, 0.0028, 0.9443], ["S", "32h", 0.1002, 0.343, 0.7267]]}}, "values": {"formation_energy_eV_per_atom": -0.762, "energy_above_hull_meV_per_atom": 0, "cohesive_energy_eV_per_atom": 4.12, "band_gap_eV": 1.14, "gap_is_direct": true, "least_direct_gap_eV": 1.14, "density_g_per_cm3": 3.4, "volume_Å3_per_atom": 25.54, "magnetic_order": "ferromagnetic", "kind_of_order_is_decided_in_this_method": false, "net_moment_μB_per_formula_unit": 3.0, "formation_energy_with_spin_orbit_eV_per_atom": -0.758, "band_gap_with_spin_orbit_eV": 1.04, "dimensions_of_bonding": 3, "is_polar": false, "nearest_neighbours_Å": {"P–S": 2.01, "Np–S": 2.78}, "neighbours": {"Np": "8 S at 2.78 to 2.90 Å", "P": "4 S at 2.01 to 2.12 Å", "S1": "2 P at 2.12 Å (107° apart)", "S2": "1 P at 2.01 Å and 1 Np at 2.78 Å", "S3": "1 P at 2.05 Å and 2 Np at 2.86 and 2.90 Å", "S4": "1 P at 2.02 Å and 1 Np at 2.81 Å"}, "lowest_mixture_of_other_formulas": [{"formula": "Np(P2S6)2", "space_group": "I4_1/a", "share_of_atoms": 0.567, "formation_energy_eV_per_atom": -0.544, "structure_is_from": "the Materials Project"}, {"formula": "NpPS4", "space_group": "I4_1/acd", "share_of_atoms": 0.4, "formation_energy_eV_per_atom": -1.132, "structure_is_from": "the Materials Project"}, {"formula": "S", "share_of_atoms": 0.033}], "energy_above_that_mixture_meV_per_atom": -1}, "notes_on_the_results": {"notes": ["Through its 8 S, Np shares edges with 2 Np and 4 P. Through its 4 S, P shares edges with 2 Np, and a corner with 1 P (P–S–P 107°).", "The formation energy is relative to α-Np, black P (measured enthalpies usually start from red P or else from white P, which lies higher) and orthorhombic S₈.", "The relaxed crystal is itself among the listed phases, one built by analogy with a form of UP₂S₇.", "The magnetic order is undecided, since the lowest states are too close to rank with confidence.", "The gap depends on the order: in r²SCAN+rVV10 and on the same k-points, another state, with opposed spins and no net moment, has a gap that is 0.09 eV wider.", "The band gap is direct, at Γ. Both edges of the gap belong to the majority spin. The conduction bands are as low at a point near k = (0.65, 0, 0), to within 0.01 eV. r²SCAN puts the filled 5f levels of neptunium too high and the empty ones too low, so the real gap may be much wider than r²SCAN's. Here k is in the reciprocal axes of the conventional cell.", "Its band edges weren't searched for again with spin–orbit coupling, so its gap with that may be too wide."]}, "run_times": {"relaxation_and_ground_state": ["The learned potential PET-OMat, first guess at the structure, which DFT may not use (40 atoms): 13 s on 4 vCPUs (AMD EPYC).", "r²SCAN+rVV10 single point, 16 runs: from 58 s (40 atoms, 15 k-points, light settings) to 8.0 min (40 atoms, 48 k-points, spin-polarised) on 16 vCPUs (Intel Xeon), summing to 45 min.", "r²SCAN+rVV10 relaxation (40 atoms, 15 k-points, spin-polarised, 10 steps): 16 min on 16 vCPUs (Intel Xeon).", "r²SCAN+rVV10 single point with band energies, 3 runs (40 atoms, spin-polarised): from 3.1 min (9 k-points, bands at 14 k-points) to 6.2 min (48 k-points, bands at 24 k-points) on 16 vCPUs (Intel Xeon), summing to 15 min.", "r²SCAN+rVV10+SOC single point with band energies (40 atoms, 9 k-points, bands at 14 k-points): 17 min on 16 vCPUs (Intel Xeon).", "Together these used 25 vCPU-hours."]}}